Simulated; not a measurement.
{"formula": "RbLiCe2S4", "space_group": "Cmcm", "property": "lattice thermal conductivity", "of": {"temperature_K": 300}, "method": {"name": "the phonons' Boltzmann equation with three-phonon, four-phonon and isotope scattering but none by spins, and wave-like tunnelling between branches, on forces from r²SCAN+rVV10", "program": "The DFT code, phono3py 4.13 and FourPhonon 1.3, with our own scripts for the force constants", "known_error": "In our test of r²SCAN near 300 K on 44 crystals that are bonded in three dimensions, it lay typically 13% above single crystals' measured values and 50% above polycrystals', and one in ten was off by a factor of 2. None of those was a metal or a magnet, or held hydrogen."}, "notes": ["The crystal is taken as perfectly ordered, and any mixing of its elements on one kind of site, as in a solid solution, would usually lower the conductivity, and greatly if their masses differ widely.", "The conductivity is a mean over directions, for the perfect lattice as it is at 0 K, whether or not that survives to this temperature.", "The force constants were fitted to the forces in 46 randomly displaced supercells, with Born charges found by perturbation theory with PBEsol+U, on the crystal as relaxed in that, with a U of 4 eV on Ce.", "The forces are those of the antiferromagnetic state that was calculated, at 0 K. Heat that the spins carry is left out, and so is their scattering of phonons. That scattering would lower the lattice's part, above all where the spins are disordered. In our test at 300 K, MnF₂, MnO and MnTe, and NiO and Fe₂O₃ with a U, came out at 0.7 to 1.4 times their measured conductivities, but Cr₂O₃ at 3.4 times.", "The strongest bonds set the cubic forces' share, which says little of a loosely held atom.", "The carriers' medians are weighted by the heat that each mode carries, and that of the free path needn't be the product of the other two. These medians follow whichever modes still carry the heat, so more scattering can raise them.", "Branches are counted from the lowest at each wavevector.", "The phonons' mesh has 650 wavevectors, and a listed mode's share of the heat is that of all its equivalent wavevectors together. The modes nearest Γ also stand for the longer waves that the mesh misses, so their shares, and those of the lowest frequencies, depend on the mesh.", "Tunnelling between branches is in the conductivity, and is left out of the shares of the heat and of the medians.", "An element's sites are numbered in the order in which the structure lists them.", "The heat capacity and the diffusivity too are the vibrations' alone.", "Wavevectors q are in the reciprocal axes of the conventional cell.", "The remaining notes are on the crystal's structure and ground state.", "r²SCAN leaves the 4f electron of trivalent Ce at the Fermi level, which can make an insulator a metal. A partly filled 4f shell has several states in r²SCAN, and a calculation can end in one that is up to 0.1 eV per atom above the lowest.", "Beside the open 4f shell of trivalent Ce, Eu or Yb, the gap in r²SCAN+rVV10 usually opens at the 4f levels, and was 4 to 8 times too narrow in our tests on five oxides.", "r²SCAN+rVV10 can choose the wrong magnetic order, or give one to a crystal that really has none."], "caution": "Some of these results are doubtful; see the notes after them.", "structure": {"cell": {"a": 4.199, "b": 13.987, "c": 14.279}, "sites": [["Rb", "4c", 0, 0.1064, 0.25], ["Li", "4c", 0, 0.8331, 0.25], ["Ce", "8f", 0, 0.3665, 0.0598], ["S", "4a", 0, 0, 0], ["S", "4c", 0, 0.4205, 0.25], ["S", "8f", 0, 0.2599, 0.6092]], "relaxed_in": "r²SCAN+rVV10", "starting_structure": "a calculated one from the Alexandria database"}, "values": {"conductivity_W_per_m_K": 2.7, "conductivity_by_axis_W_per_m_K": {"a": 3.9, "b": 2.0, "c": 2.2}, "isotopically_pure_conductivity_W_per_m_K": 2.7, "conductivity_in_100_nm_grains_W_per_m_K": 1.8, "conductivity_by_axis_within_one_100_nm_grain_W_per_m_K": {"a": 2.7, "b": 1.3, "c": 1.4}, "frequency_below_which_heat_is_carried_in_100_nm_grains_cm-1": {"50%": 52, "90%": 129}, "percent_of_heat_by_the_lowest_three_branches_in_100_nm_grains": 48, "lattice_thermal_diffusivity_mm2_per_s": 1.8, "isochoric_heat_capacity_MJ_per_m3_K": 1.46, "heat_carriers": {"median_free_path_nm": 40, "median_speed_km_per_s": 2.2, "median_lifetime_ps": 15, "percent_of_heat_capacity_that_carries_half_the_heat": 0.85}, "frequency_below_which_heat_is_carried_cm-1": {"50%": 40, "90%": 105}, "percent_of_heat_by_frequency_cm-1": {"0 to 20": 19, "20 to 40": 31, "40 to 60": 20, "60 to 80": 12, "80 to 100": 7, "100 to 120": 3, "120 to 140": 2, "140 to 160": 0, "160 to 180": 1, "over 180": 5}, "percent_of_heat_by_branch": {"1": 24, "2": 19, "3": 19, "4": 8, "5": 7, "6": 2, "7 to 48": 22}, "modes_that_carry_the_most_heat": [{"branch": 3, "at": "q = (1/13, 0, 0)", "equivalent_wavevectors": 2, "frequency_cm-1": 29, "speed_km_per_s": 4.6, "lifetime_ps": 45, "percent_of_heat": 2.6}, {"branch": 1, "at": "q = (0, 1/5, 1/5)", "equivalent_wavevectors": 4, "frequency_cm-1": 14, "speed_km_per_s": 2.1, "lifetime_ps": 160, "percent_of_heat": 2.6}, {"branch": 3, "at": "q = (0, 0, 1/5)", "equivalent_wavevectors": 2, "frequency_cm-1": 19, "speed_km_per_s": 4.0, "lifetime_ps": 82, "percent_of_heat": 2.5}, {"branch": 3, "at": "q = (0, 1/5, 0)", "equivalent_wavevectors": 2, "frequency_cm-1": 19, "speed_km_per_s": 4.0, "lifetime_ps": 78, "percent_of_heat": 2.4}, {"branch": 1, "at": "q = (1/13, 0, 1/5)", "equivalent_wavevectors": 4, "frequency_cm-1": 20, "speed_km_per_s": 2.5, "lifetime_ps": 87, "percent_of_heat": 2.2}, {"branch": 1, "at": "q = (1/13, 1/5, 0)", "equivalent_wavevectors": 4, "frequency_cm-1": 19, "speed_km_per_s": 2.4, "lifetime_ps": 92, "percent_of_heat": 2.2}, {"branch": 3, "at": "q = (1/13, 0, 1/5)", "equivalent_wavevectors": 4, "frequency_cm-1": 35, "speed_km_per_s": 4.4, "lifetime_ps": 26, "percent_of_heat": 2.1}, {"branch": 1, "at": "q = (1/13, 1/5, 1/5)", "equivalent_wavevectors": 8, "frequency_cm-1": 21, "speed_km_per_s": 2.4, "lifetime_ps": 36, "percent_of_heat": 1.4}], "heat_capacity_weighted_anharmonic_linewidth_percent_of_frequency": 1.9, "cubic_forces_at_classical_thermal_displacements_percent_of_harmonic": 19, "four_phonon_percent_of_heat_carrying_phonons_scattering": 12, "tunnelling_percent_of_conductivity": 5}, "ground_state": {"method": "r²SCAN+rVV10", "program": "dft", "energy_above_hull_meV_per_atom": 0, "magnetic_order": "antiferromagnetic", "kind_of_order_is_decided_in_this_method": false}, "notes_on_the_results": {"notes": ["The conductivity would be 16% higher without four-phonon scattering, and 1% lower in the relaxation-time approximation.", "Our own correction for the longest sound waves, which phono3py's mesh samples poorly, gives 12% of the conductivity.", "The grains' walls are taken to scatter every phonon. The conductivity in grains includes 0.13 W/(m K) of tunnelling, which was calculated again with the walls' scattering added to the modes' widths. The values by axis within one grain include tunnelling.", "Tunnelling isn't calculated again for the mean values without four-phonon scattering and with one isotope of each element, but is held at 0.13 W/(m K).", "By the fitted force constants, the lowest optical mode at Γ is 36 cm⁻¹, moving the atoms mostly along b, with 61% of its kinetic energy on Ce, 27% on S (15% on S1 and 12% on S3) and 12% on Rb; and the lowest mode of the waves that double the cell, at q = (0, 0, 1/2), is 25 cm⁻¹, moving the atoms mostly along b, with 59% of its kinetic energy on Ce, 26% on S (13% on S3) and 13% on Rb. Under 40 cm⁻¹ the fit can be off by tens of cm⁻¹, and can hide a weak instability. A mode can be low because its atoms are heavy, so these shares needn't show which atom is held most loosely.", "The fitted force constants give no imaginary phonon.", "Its harmonic spectrum, by frozen waves, isn't settled, since in the runs for the forces the crystal didn't keep the energy or the gap with which it relaxed. So its stability isn't known, and the same may have spoilt the numbers here.", "The remaining notes are on the crystal's structure and ground state.", "The magnetic order is undecided, since the states that were compared may fill their orbitals differently."]}, "run_times": {"this_property": ["Drawing of randomly displaced supercells: 2 s on 4 vCPUs (AMD EPYC).", "r²SCAN+rVV10 single point, 48 runs (spin-polarised): from 2.0 min (96 atoms, 2×2×2 k-mesh) to 25 min (160 atoms, 2×2×2 k-mesh) on 16 vCPUs, summing to 7.9 h.", "r²SCAN+rVV10 single point, 2 runs (160 atoms, 12 k-points, spin-polarised): 11 to 17 min each on 32 vCPUs (Intel Xeon).", "PBEsol+U single point, 2 runs (32 atoms, 12 k-points, spin-polarised): 3.1 to 4.5 min each on 4 vCPUs (Intel Xeon).", "PBEsol+U single point, 2 runs (32 atoms, spin-polarised): 35 s (48 k-points) and 85 s (12 k-points) on 16 vCPUs (AMD EPYC).", "PBEsol+U search for the lowest filling of the orbitals (32 atoms, 4 k-points, spin-polarised, light settings): 16 min on 4 vCPUs (Intel Xeon).", "PBEsol+U relaxation (32 atoms, 12 k-points, spin-polarised, 6 steps): 1.7 min on 16 vCPUs (AMD EPYC).", "PBEsol+U single point with band energies, 3 runs (32 atoms, 48 k-points, spin-polarised): from 47 s (bands at 27 k-points) to 2.1 min (bands at 72 k-points) on 16 vCPUs (AMD EPYC), summing to 4.0 min.", "PBEsol+U DFPT permittivity and Born charges with their ground state (32 atoms, 16 k-points, 160-point k-mesh for the field's response in a reduced basis, spin-polarised): 8.8 min on 16 vCPUs (AMD EPYC).", "phono3py and FourPhonon, phonon Boltzmann transport with three-phonon scattering and randomly sampled four-phonon processes, after a fit of force constants to given forces (16 atoms, 650 three-phonon q-points): 4.4 min on 16 vCPUs (AMD EPYC).", "Together these used 149 vCPU-hours."]}}